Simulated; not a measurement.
{"material": "amorphous Al₀.₈Er₀.₂O₁.₀₉N₀.₂₇ on Si₃Ge", "family": "amorphous insulators on silicon, germanium and other cubic channels", "design": {"channel": "Si3Ge", "host": "Al", "guest": "Er", "share": 0.2, "nitrogen": 0.2}, "what": "one cell of amorphous Al₀.₈Er₀.₂O₁.₀₉N₀.₂₇", "formula": "Al40Er10N14O54", "method": "Quenched from the melt with the learned potential PET-MAD, which also gave the vibrations, and relaxed with its cell in r²SCAN (our DFT code). The gap with vibrations is from one snapshot, so its difference from the gap at rest is noisy. A gap is at Γ. It passes over one filled level for every 20 anions, and up to as many empty ones that are spread over fewer than ten atoms. Our DFT code is version 0.2.0, and VASP is version 6.6.1, in our patched build r10. PET-MAD gives forces in two ways, as the gradient of its energy and by a quicker direct prediction, which needn't agree with it. This cell was quenched with the gradient, and the glasses in the method's own check against measurements with the direct forces. The optical permittivity is from r²SCAN in VASP.", "check_against_measurements": {"summary": "This method failed its check, against internal photoemission from one group on 12 channels and photoemission from seven groups on silicon. Between channels, a change in the insulator's conduction edge over the channel's valence edge was 0.68 eV off (root mean square), where 0.5 was allowed and predicting no change gives 0.70. A change of insulator was 0.69 eV off for electrons, against 0.64, and 0.87 for holes, against 0.92. Without silica, both were about twice as far off as predicting no change. Against internal photoemission, the conduction edges of insulators other than silica lay 0.5 eV too low on silicon, on average, and 0.5 eV too high on germanium. Barriers for holes were 0.7 eV too high on average, and Al₂O₃'s and HfO₂'s on silicon 0.9 to 2.3 eV too high. Nine of the alloy channels weren't compared, SiGe among them. The channel's gap, which the barrier for electrons subtracts, is unchecked, as are the density, the permittivity and the bonds.", "properties": {}}, "known_limit": "Where our DFT code holds a lanthanide's 4f shell in the core, it uses pslibrary's PAW files with an added f projector. That projector was set by agreement with VASP, so a repeat in VASP isn't wholly independent.", "caveats": ["The learned potential treated Er as Y. DFT has Er with its 4f shell in the core, so the edges leave out any 4f levels.", "By our own rule, a cell is partly crystallised if its cations' strongest Bragg peak is over half a perfect crystal's. Glassy ones have 0.15 to 0.4 of it, and some lie between.", "The hybrid's gaps of these glasses can miss those of real films by about 2 eV either way. Silica's is 9.9 eV against a measured 8.9 (Afanas'ev and Stesmans, 2000)."], "quench_ps": 13.8, "partly_crystallised": false, "density_g_cm3": 4.387, "optical_permittivity_zz": 3.275, "gap_ev": {"r2scan": 3.476, "hse06": 4.355, "dielectric_dependent_pbe0": 5.553, "dielectric_dependent_pbe0_with_vibrations": 5.153}, "cations": {"Al": {"anions_around": 4.225, "median_bond_angstrom": 1.819}, "Er": {"anions_around": 6.4, "median_bond_angstrom": 2.267}}, "largest_force_left_ev_angstrom": 0.052, "structure_from_learned_potential": {"lattice_angstrom": [[11.366, 0.0, 0.0], [0.0, 11.366, 0.0], [0.0, 0.0, 11.366]], "sites_fractional": [["Er", 0.9466, 0.1114, 0.4954], ["Al", 0.1485, 0.2483, 0.9988], ["Al", 0.6873, 0.9736, 0.4054], ["Al", 0.6571, 0.982, 0.9213], ["Er", 0.1073, 0.9628, 0.1965], ["O", 0.278, 0.2812, 0.2825], ["O", 0.096, 0.294, 0.6601], ["O", 0.7502, 0.4455, 0.0796], ["O", 0.7266, 0.8583, 0.3112], ["Al", 0.8501, 0.1383, 0.2345], ["N", 0.9074, 0.005, 0.1676], ["Al", 0.6799, 0.5772, 0.1116], ["O", 0.0077, 0.2538, 0.9404], ["N", 0.6262, 0.2087, 0.6656], ["Al", 0.4543, 0.6015, 0.9586], ["Al", 0.714, 0.0717, 0.6701], ["O", 0.5254, 0.9738, 0.414], ["Al", 0.4322, 0.6502, 0.2196], ["N", 0.3148, 0.1931, 0.5027], ["Al", 0.4247, 0.937, 0.7775], ["O", 0.6057, 0.6052, 0.9783], ["N", 0.6996, 0.3818, 0.3958], ["N", 0.3752, 0.345, 0.6829], ["O", 0.6791, 0.4305, 0.656], ["O", 0.1203, 0.4398, 0.3129], ["N", 0.2716, 0.8846, 0.7943], ["Al", 0.0286, 0.6872, 0.9951], ["O", 0.1584, 0.1539, 0.13], ["Al", 0.2398, 0.4969, 0.0809], ["N", 0.5761, 0.5719, 0.2396], ["O", 0.1144, 0.5893, 0.0801], ["O", 0.6241, 0.6671, 0.748], ["Al", 0.4326, 0.928, 0.2948], ["O", 0.2396, 0.4429, 0.5177], ["O", 0.5213, 0.3462, 0.8768], ["O", 0.2552, 0.2537, 0.892], ["O", 0.7333, 0.2259, 0.186], ["O", 0.2181, 0.6281, 0.4019], ["Al", 0.3966, 0.855, 0.0424], ["Al", 0.1133, 0.3027, 0.2389], ["O", 0.3467, 0.4827, 0.9622], ["Er", 0.9819, 0.636, 0.736], ["Er", 0.1593, 0.8987, 0.6374], ["Al", 0.8675, 0.3776, 0.3659], ["Al", 0.2371, 0.3009, 0.5974], ["Er", 0.743, 0.6536, 0.346], ["Al", 0.9233, 0.9386, 0.0172], ["Al", 0.376, 0.4895, 0.5971], ["Al", 0.7976, 0.8288, 0.5975], ["O", 0.7025, 0.949, 0.5605], ["O", 0.2454, 0.8996, 0.0486], ["O", 0.0975, 0.069, 0.374], ["O", 0.3183, 0.0439, 0.2854], ["Al", 0.6596, 0.582, 0.6261], ["O", 0.9201, 0.9026, 0.5209], ["N", 0.118, 0.7256, 0.8646], ["Al", 0.3679, 0.3495, 0.8506], ["Al", 0.2418, 0.0651, 0.4325], ["O", 0.6314, 0.1077, 0.0042], ["O", 0.4388, 0.0501, 0.6637], ["O", 0.9037, 0.6165, 0.9249], ["O", 0.5072, 0.5779, 0.5832], ["Al", 0.0062, 0.8104, 0.4367], ["Al", 0.4044, 0.2736, 0.3869], ["O", 0.0943, 0.0655, 0.6254], ["Al", 0.3064, 0.1636, 0.1836], ["Al", 0.473, 0.688, 0.6943], ["N", 0.3936, 0.7759, 0.3051], ["O", 0.1564, 0.3678, 0.0963], ["O", 0.6832, 0.9721, 0.7774], ["O", 0.8887, 0.5207, 0.3159], ["Er", 0.0152, 0.1451, 0.7787], ["O", 0.4735, 0.8364, 0.6578], ["Er", 0.8883, 0.4092, 0.942], ["O", 0.0335, 0.5293, 0.5787], ["Al", 0.1685, 0.5966, 0.5492], ["Al", 0.4917, 0.0569, 0.0403], ["N", 0.2894, 0.627, 0.6558], ["Er", 0.0472, 0.6149, 0.2625], ["Er", 0.6247, 0.2968, 0.0455], ["O", 0.0811, 0.7388, 0.5556], ["O", 0.7438, 0.6837, 0.5388], ["Al", 0.2624, 0.7132, 0.7919], ["O", 0.4107, 0.7019, 0.0702], ["Al", 0.4593, 0.2, 0.6135], ["Al", 0.6586, 0.2309, 0.3258], ["O", 0.9213, 0.4472, 0.7554], ["Al", 0.4421, 0.9408, 0.5466], ["N", 0.4888, 0.9359, 0.9267], ["Al", 0.6419, 0.3238, 0.7777], ["O", 0.8509, 0.7715, 0.7306], ["O", 0.0364, 0.9838, 0.912], ["O", 0.7767, 0.8989, 0.9765], ["O", 0.4095, 0.6829, 0.8389], ["Al", 0.2655, 0.7826, 0.3932], ["O", 0.1243, 0.8211, 0.3327], ["O", 0.9562, 0.264, 0.2755], ["Al", 0.6688, 0.3146, 0.5445], ["O", 0.9026, 0.3213, 0.5098], ["O", 0.3201, 0.5334, 0.2112], ["O", 0.7463, 0.3039, 0.8866], ["N", 0.2906, 0.9164, 0.4917], ["Al", 0.2673, 0.4779, 0.3554], ["O", 0.4775, 0.9455, 0.1486], ["N", 0.7645, 0.1141, 0.3806], ["Al", 0.5588, 0.4376, 0.3224], ["O", 0.4205, 0.4359, 0.4066], ["O", 0.7694, 0.6993, 0.1465], ["Al", 0.9819, 0.3926, 0.6237], ["O", 0.5215, 0.2925, 0.2609], ["O", 0.4118, 0.1782, 0.0775], ["O", 0.9167, 0.7479, 0.3294], ["Al", 0.1618, 0.8832, 0.9155], ["O", 0.8624, 0.1195, 0.6732], ["Er", 0.7429, 0.7261, 0.8899], ["Al", 0.8484, 0.8332, 0.2016], ["O", 0.5371, 0.236, 0.4703], ["N", 0.9891, 0.8074, 0.0924]]}, "structure_after_r2scan": {"lattice_angstrom": [[11.007, -0.208, 0.037], [-0.208, 11.236, -0.049], [0.037, -0.049, 11.671]], "sites_fractional": [["Er", 0.9515, 0.1055, 0.5143], ["Al", 0.1337, 0.2338, 0.0036], ["Al", 0.7023, 0.9697, 0.4131], ["Al", 0.6597, 0.9887, 0.9126], ["Er", 0.1136, 0.949, 0.1841], ["O", 0.2648, 0.271, 0.2748], ["O", 0.0765, 0.2797, 0.6389], ["O", 0.7598, 0.4391, 0.085], ["O", 0.7284, 0.859, 0.311], ["Al", 0.8461, 0.1353, 0.2453], ["N", 0.9049, 0.0069, 0.1662], ["Al", 0.6888, 0.5729, 0.1116], ["O", 0.9892, 0.2407, 0.9466], ["N", 0.6274, 0.2281, 0.6482], ["Al", 0.4546, 0.5922, 0.9592], ["Al", 0.7012, 0.0822, 0.663], ["O", 0.5389, 0.9706, 0.4095], ["Al", 0.439, 0.645, 0.2156], ["N", 0.2935, 0.1923, 0.4923], ["Al", 0.4528, 0.9469, 0.7764], ["O", 0.6119, 0.5942, 0.9788], ["N", 0.6926, 0.379, 0.4003], ["N", 0.3612, 0.3406, 0.6834], ["O", 0.6998, 0.4476, 0.6663], ["O", 0.1176, 0.4461, 0.318], ["N", 0.2875, 0.8877, 0.8004], ["Al", 0.0262, 0.6883, 0.9995], ["O", 0.1615, 0.1342, 0.118], ["Al", 0.2321, 0.4942, 0.0849], ["N", 0.5825, 0.5655, 0.2368], ["O", 0.1042, 0.5869, 0.0859], ["O", 0.624, 0.6765, 0.7482], ["Al", 0.4447, 0.9269, 0.2934], ["O", 0.2318, 0.4471, 0.5233], ["O", 0.5125, 0.3404, 0.8741], ["O", 0.2316, 0.2447, 0.8864], ["O", 0.7202, 0.2141, 0.2002], ["O", 0.2247, 0.6301, 0.4091], ["Al", 0.4036, 0.8483, 0.0454], ["Al", 0.1095, 0.3126, 0.2425], ["O", 0.3371, 0.4743, 0.9661], ["Er", 0.9849, 0.6386, 0.7491], ["Er", 0.1944, 0.901, 0.6361], ["Al", 0.8626, 0.3836, 0.3671], ["Al", 0.2267, 0.2973, 0.5887], ["Er", 0.7445, 0.6647, 0.3434], ["Al", 0.9258, 0.9488, 0.0148], ["Al", 0.358, 0.4923, 0.616], ["Al", 0.7978, 0.8266, 0.5967], ["O", 0.6928, 0.947, 0.5695], ["O", 0.2506, 0.8941, 0.0484], ["O", 0.0855, 0.0133, 0.3921], ["O", 0.3205, 0.0417, 0.2801], ["Al", 0.6578, 0.5902, 0.6283], ["O", 0.9056, 0.9075, 0.5104], ["N", 0.1179, 0.7287, 0.8726], ["Al", 0.3555, 0.3389, 0.8482], ["Al", 0.2441, 0.0516, 0.4225], ["O", 0.6448, 0.11, 0.0029], ["O", 0.4342, 0.0534, 0.6507], ["O", 0.897, 0.6167, 0.9246], ["O", 0.4991, 0.5722, 0.5959], ["Al", 0.0236, 0.8499, 0.4227], ["Al", 0.393, 0.2671, 0.3778], ["O", 0.0912, 0.0472, 0.6406], ["Al", 0.3086, 0.1594, 0.1757], ["Al", 0.4679, 0.69, 0.6984], ["N", 0.4105, 0.771, 0.3018], ["O", 0.1435, 0.3596, 0.0979], ["O", 0.6261, 0.0068, 0.7721], ["O", 0.8875, 0.5301, 0.3226], ["Er", 0.0203, 0.1433, 0.7827], ["O", 0.4755, 0.8373, 0.6552], ["Er", 0.8912, 0.4058, 0.9445], ["O", 0.0226, 0.5441, 0.5851], ["Al", 0.1613, 0.6148, 0.5494], ["Al", 0.5015, 0.0526, 0.0427], ["N", 0.2783, 0.6362, 0.6639], ["Er", 0.0534, 0.625, 0.2679], ["Er", 0.6258, 0.2921, 0.0518], ["O", 0.0916, 0.764, 0.5392], ["O", 0.7345, 0.6887, 0.5321], ["Al", 0.264, 0.718, 0.8022], ["O", 0.4157, 0.6941, 0.0698], ["Al", 0.4577, 0.2029, 0.5968], ["Al", 0.6453, 0.2207, 0.3413], ["O", 0.9474, 0.4437, 0.77], ["Al", 0.4603, 0.9402, 0.5417], ["N", 0.4972, 0.9276, 0.9338], ["Al", 0.6373, 0.3307, 0.776], ["O", 0.8511, 0.7691, 0.7269], ["O", 0.047, 0.9935, 0.9145], ["O", 0.7882, 0.9094, 0.9408], ["O", 0.4103, 0.6715, 0.8416], ["Al", 0.2778, 0.7804, 0.3862], ["O", 0.1435, 0.8102, 0.3108], ["O", 0.9562, 0.2662, 0.2867], ["Al", 0.7137, 0.3357, 0.5526], ["O", 0.88, 0.3374, 0.5225], ["O", 0.3138, 0.5328, 0.2131], ["O", 0.7403, 0.3121, 0.8852], ["N", 0.3074, 0.9138, 0.4797], ["Al", 0.2681, 0.4839, 0.3633], ["O", 0.4854, 0.9455, 0.1499], ["N", 0.7748, 0.1167, 0.3941], ["Al", 0.5573, 0.4326, 0.3204], ["O", 0.4154, 0.4298, 0.4001], ["O", 0.7724, 0.7042, 0.1463], ["Al", 0.9799, 0.4007, 0.6297], ["O", 0.5132, 0.2897, 0.2579], ["O", 0.4196, 0.1763, 0.0716], ["O", 0.9271, 0.7647, 0.3243], ["Al", 0.1701, 0.8904, 0.9144], ["O", 0.8576, 0.115, 0.6815], ["Er", 0.7417, 0.7243, 0.8886], ["Al", 0.853, 0.8404, 0.2013], ["O", 0.5192, 0.2037, 0.4496], ["N", 0.9888, 0.8159, 0.0857]]}, "run_times": ["r²SCAN and HSE06 on the channel's crystal in our DFT code (8 atoms): 120 s on 16 vCPUs (Intel Xeon).", "melt and quench of the insulator on the channel with PET-MAD, 10 runs (242 atoms): 845 to 1,918 s each on 16 vCPUs (AMD EPYC, Intel Xeon).", "r²SCAN relaxation of the stack in our DFT code, 10 runs (242 atoms): 141 to 527 s each on 16 vCPUs (AMD EPYC, Intel Xeon).", "melt, quench and vibrations of the glass with PET-MAD, on its energy's gradient, 6 runs (118 atoms): 3,254 to 4,582 s each on 4 vCPUs (AMD EPYC).", "r²SCAN relaxation of the glass in our DFT code, 6 runs (118 atoms): 113 to 435 s each on 16 vCPUs (AMD EPYC, Intel Xeon).", "levels of the glass in our DFT code, once with HSE06 and twice with dielectric-dependent PBE0, 6 runs (118 atoms): 158 to 586 s each on 16 vCPUs (AMD EPYC, Intel Xeon)."]}